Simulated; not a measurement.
{"formula": "BaZnSnF6", "space_group": "P3", "property": "Bader charges", "method": {"name": "r²SCAN, with Bader's analysis of the density", "program": "our DFT code", "known_error": "In our tests on over 100 crystals, our DFT code's and VASP's mean charges of an element differed by 0.01 e in the median, and by about 0.3 e at most, in perchlorates, where our DFT code's match a calculation with all the electrons."}, "notes": ["A Bader charge is not an oxidation state: in a salt it's usually smaller, and in an alloy it also counts how the atoms share the space.", "Our own script averages the atoms' charges, and gives any maximum of the density on a bond between two like atoms of a non-metal or metalloid to those atoms.", "The values leave out spin–orbit coupling.", "The remaining notes are on the crystal's structure and ground state.", "The gap of a halide in r²SCAN is typically 25 to 35% too narrow, by our tests."], "values": {"mean_charges_e": {"Ba": 1.75, "Zn": 1.49, "Sn": 1.61, "F": -0.81}, "mean_basin_volumes_Å3": {"Ba": 22.9, "Zn": 9.1, "Sn": 20.2, "F": 13.8}}, "structure": {"cell": {"a": 5.852, "c": 4.541}, "sites": [["Ba", "1a", 0, 0, 0], ["Zn", "1b", "1/3", "2/3", 0.3567], ["Sn", "1c", "2/3", "1/3", 0.4383], ["F", "3d", 0.1032, 0.7852, 0.5371], ["F", "3d", 0.4678, 0.0173, 0.1078]], "relaxed_in": "r²SCAN", "starting_structure": "a calculated one from the Alexandria database"}, "ground_state": {"method": "r²SCAN", "program": "our DFT code", "energy_above_hull_meV_per_atom": 48, "magnetic_order": "none"}, "run_times": {"this_property": ["Our DFT code, r²SCAN single point with Bader charges (9 atoms, 324 k-points): 19 s on 4 vCPUs (AMD EPYC)."]}}